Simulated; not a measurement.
{"formula": "SrMgCu", "space_group": "Immm", "property": "plasma frequency and Fermi velocity", "method": {"name": "r²SCAN", "program": "The DFT code and BoltzTraP2 26.3.1", "known_error": "In our tests on 28 metals, its plasma frequencies missed the measured ones by 13% in the median and were mostly too high, most of all in the magnets Fe and FeSn, at 1.7 and 2.6 times the measured."}, "notes": ["BoltzTraP2 interpolated the bands from 560 irreducible k-points. The sums over the Fermi surface are at 300 K, without spin–orbit coupling. The plasma frequency is Drude's, unscreened. All electrons are taken to have one mean free path λ, which isn't calculated. Correlations that make electrons heavier are left out."], "values": {"plasma_frequency_eV": 3.96, "rms_fermi_velocity_1e5_m_per_s": 5.36, "resistivity_times_mean_free_path_1e-16_ohm_m2": 18.5, "lowest_plasma_frequency_eV": 3.16, "highest_plasma_frequency_eV": 4.95, "resistivity_times_mean_free_path_along_best_axis_1e-16_ohm_m2": 12.7, "resistivity_times_mean_free_path_along_worst_axis_1e-16_ohm_m2": 26.3}, "structure": {"cell": {"a": 4.322, "b": 6.325, "c": 11.733}, "sites": [["Sr", "4i", 0, 0, 0.3009], ["Mg", "4g", 0, 0.2278, 0], ["Cu", "4j", 0.5, 0, 0.0992]], "relaxed_in": "r²SCAN", "starting_structure": "a calculated one from the Alexandria database"}, "ground_state": {"method": "r²SCAN", "program": "dft", "energy_above_hull_meV_per_atom": 65, "magnetic_order": "none"}, "notes_on_the_results": {"notes": ["The plasma frequency is 4.95 eV along a, 3.55 along c and 3.16 along b, with a root mean square of 3.96. On their own k-mesh, these sums have 0.56 states per eV and atom at the Fermi level.", "The resistivity times λ is 12.7 × 10⁻¹⁶ Ω m² along a, 22.2 along c and 26.3 along b, with a harmonic mean of 18.5.", "The remaining notes are on the crystal's structure and ground state.", "Another structure of this formula, one from Alexandria in space group Pnma, lies 5 meV per atom below the crystal."]}, "run_times": {"this_property": ["r²SCAN single point with band energies (6 atoms, 300 k-points, bands at 93 k-points): 25 s on 4 vCPUs (Intel Xeon).", "r²SCAN single point with band energies, 4 runs (6 atoms, 300 k-points): from 6 s (bands at 221 k-points) to 17 s (bands at 560 k-points) on 16 vCPUs, summing to 49 s.", "BoltzTraP2, band interpolation and Boltzmann transport, 3 runs (6 atoms, 5 bands): from 6 s (93 irreducible k-points) to 8 s (560 irreducible k-points) on 4 vCPUs (AMD EPYC), summing to 21 s.", "Together these used 16 vCPU-minutes."]}}